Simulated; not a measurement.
{"formula": "RbPb2Br5", "space_group": "I4/mcm", "property": "relaxed structure and ground state", "method": {"name": "rVV10", "program": "VASP 6.6.1", "in_general": "The crystal is relaxed with density functional theory in VASP, a plane-wave PAW code, using rVV10, a nonlocal van der Waals functional, with spin. DFT starts from a learned potential's guess (PET-MAD or PET-OMat) where that lies near the starting structure, and from the starting structure too where the guess goes far. A few collinear magnetic orders are tried wherever a moment survives, and the relaxation keeps the starting symmetry unless such an order lowers it. All this is at 0 K, for perfectly ordered crystals, without zero-point energy, spin–orbit coupling or a Hubbard U. VASP gives the energies, forces and stresses, and our own optimiser moves the atoms and the cell, with the stress corrected for the finite cutoff.", "caveats": ["Spin–orbit coupling, which is left out, may narrow this gap. In our tests on 186 insulators with lead, pooled over methods from PBE and r²SCAN to hybrids and G₀W₀, it took 0.3 eV off the gap in the median, and up to 1.4."]}, "values": {"volume_Å3_per_atom": 32.55, "density_g_per_cm3": 5.74, "formation_energy_eV_per_atom": -1.176, "band_gap_eV": 2.85, "least_direct_gap_eV": 2.95, "magnetic_order": "none"}, "structure": {"cell": {"a": 8.527, "c": 14.324}, "sites": [["Rb", "4a", 0, 0, 0.25], ["Pb", "8h", 0.1624, 0.6624, 0], ["Br", "4c", 0, 0, 0], ["Br", "16l", 0.1529, 0.6529, 0.3604]], "relaxed_in": "rVV10", "starting_structure": "a measured one from the Crystallography Open Database", "before_relaxation": {"space_group": "I4/mcm", "cell": {"a": 8.41, "c": 14.5}, "sites": [["Rb", "4a", 0, 0, 0.25], ["Pb", "8h", 0.158, 0.658, 0], ["Br", "4c", 0, 0, 0], ["Br", "16l", 0.163, 0.663, 0.365]]}}, "measured": ["Measured at an unlisted temperature: a = 8.410 Å and c = 14.500 Å (Journal of the Chemical Society, page 119, 1937; COD 1010211). Cells that old were often given in kX units, and so may be 0.2% too short. The relaxed volume is 1.6% larger. In the measured cell, the relaxed fractional coordinates put every atom within 0.14 Å of its measured place."], "notes_on_the_results": {"notes": ["Relaxed RbPb₂Br₅: space group I4/mcm, 16 atoms in the primitive cell, 32.55 Å³ per atom, 5.74 g/cm³", "Neighbours: Rb has 10 Br (2 at 3.58 and 8 at 3.60 Å). Pb has 8 Br (2 at 2.99, 2 at 3.19 and 4 at 3.35 Å). Br1 has 4 Pb at 3.19 Å and 2 Rb at 3.58 Å. Br2 has 3 Pb (1 at 2.99 and 2 at 3.35 Å) and 2 Rb at 3.60 Å. The shortest Pb–Pb distance is 3.92 Å.", "Formation energy: −1.176 eV per atom, from bcc Rb (space group Im-3m), fcc Pb (space group Fm-3m) and solid Br₂ (space group Cmce).", "Magnetism: no moments survive from a start with parallel spins.", "Band gap (rVV10): 2.85 eV, indirect, from a point near k = (0.56, 0, 0.02) to the zone-boundary point k = (0, 0, 1). The least direct gap is 2.95 eV, at the zone-boundary point k = (0, 0, 1). Spin–orbit coupling, which is left out, may narrow this gap. In our tests on 186 insulators with lead, pooled over methods from PBE and r²SCAN to hybrids and G₀W₀, it took 0.3 eV off the gap in the median, and up to 1.4. Here k is in the reciprocal axes of the conventional cell."]}, "run_times": {"this_calculation": ["VASP, rVV10 single point, 2 runs (16 atoms): 78 s (16 k-points, spin-polarised, light settings) and 1.7 min (75 k-points) on 32 vCPUs (Intel Xeon).", "The learned potential PET-OMat, finite-difference Hessian to precondition DFT's relaxation (16 atoms): 9 s on 4 vCPUs (Intel Xeon).", "VASP, rVV10 relaxation (16 atoms, 16 k-points, 6 steps): 5.5 min on 32 vCPUs (Intel Xeon).", "VASP, rVV10 single point with band energies (16 atoms, 16 k-points, bands at 91 k-points): 5.5 min on 32 vCPUs (Intel Xeon).", "Together these used 7.5 vCPU-hours."]}}